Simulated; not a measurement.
{"what": "Decomposition of PF3 in the gas", "formula": "PF3", "about": "The first step by which one uncharged molecule falls into two, in the gas, which competes with atomic layer deposition. Routes of several steps, chains of radicals, reactions between molecules and those on surfaces weren't searched, and any of them can be far faster. The molecule is a precursor, a co-reactant or a possible by-product of a cycle that deposits a conductor, and may never have been made. Formulas show which atoms are joined, and no multiple bonds.", "method": {"program": "The DFT code, in Gaussian basis sets, with all electrons and scalar relativity (X2C), but for the values that are marked as in plane waves.", "search": "The learned potential OrbMol-v2 searched each species' shapes, conformers and spins. It also ranked the breaking of every bond outside a ring, and the usual eliminations, in which an atom or group moves through a ring of up to six to another that then leaves. It sought the saddles of up to six with low products. DFT followed the loss of each ligand from a metal, and what the potential found likeliest of the rest. Retro-ene steps, those that break two bonds of a ring, and most within one alkyl group weren't searched.", "structures": "The lowest few forms of each low spin, and the saddles, were relaxed in PBE0-D3(BJ), which also gave the harmonic vibrations. That used x2c-TZVPPall on C and H, and the energies' basis on other atoms.", "energies": "Single points on those structures, each with a search for lower electronic states, in x2c-TZVPPall (quadruple zeta from K on) with added diffuse functions, and with no counterpoise correction. Open shells are unrestricted, and so is a singlet where that lowers it. Each species has the spin that is lowest in ωB97M-V, which is the main method, and a saddle has the molecule's. ωB97M(2) is a double hybrid, which can fail badly for a partly filled d shell.", "CCSD(T)": "On restricted Hartree–Fock orbitals, in x2c-TZVPPall, plus MP2's change on going to x2c-QZVPPall with added diffuse functions. Hf to Hg instead have cc-pwCVTZ-PP and cc-pwCVQZ-PP, with core potentials. The valence is correlated, with any shells just under it. It isn't extrapolated to a complete basis.", "plane_waves": "Four functionals that are used on metals' surfaces are shown for comparison, and enter no rate. They are PAW single points on the same structures and spins, with 10 Å or more between periodic images, and cutoffs centred on 510 or 570 eV. RPBE has no dispersion, and optB88-vdW is close kin to rev-vdW-DF2, so their agreement shows little.", "thermal_terms": "An ideal gas of rigid rotors with unscaled harmonic vibrations, in one conformer. The entropy of modes under about 100 cm⁻¹ is damped by Grimme's formula. All the methods share these terms, and the spin–orbit shift.", "charges_and_bond_orders": "Intrinsic charges come from the DFT code's own form of intrinsic atomic orbitals, and bond orders are Wiberg–Mayer indices in similar orbitals.", "rates": "A channel with a saddle has transition-state theory's rate, with no tunnelling. One without is a rough ceiling, as no path was calculated: the equilibrium constant, times the rate at which its products would rejoin at every collision of hard spheres 5 Å across. That ceiling and kT/h cap every channel. A barrier to rejoining, a change of spin or the need to line up can make the real rate lower by powers of ten. Each is then slowed to 100 Pa of N2 by Lindemann and Hinshelwood's formula, with strong collisions and harmonic states. They're forward rates alone, and an error of 10 kJ/mol changes one 8-fold at 300 °C. The shared entropies' error can be tenfold too, and isn't in the spread."}, "check_against_measurements": "On 36 measured main-group bond enthalpies (nearly all to H, halogens or alkyls, and none of them to Ga or In), ωB97M-V is off by a mean of 10 kJ/mol (3.1%), and passes the marks that were set beforehand. Against 5 measured rates of silanes' and aluminium alkyls' eliminations at high pressure, the rates were off by a mean factor of 18.1 in ωB97M-V, 19.8 in PBE0-D3(BJ) and 86.0 in r²SCAN-D4. As free-energy barriers, in ωB97M-V, 8 differences between them of over 0.2 eV (0.68 on average) were 29% off, and 100% had the right sign. So ωB97M-V missed our pass mark (tenfold, with differences under 50% off and 85% right in sign). No transition metal's rate was checked, nor the slowing at low pressure.", "searched": {"starts_of_the_molecule": 16, "channels_ranked_by_the_learned_potential": 1, "saddles_sought": 0, "saddles_that_it_found": 0}, "channels": [{"reaction": "PF3 → PF2 + F", "how": "a covalent bond breaks", "products_less_the_molecule": {"enthalpy_at_298_K_kJ_per_mol": {"ωB97M-V": 549.6, "PBE0-D3(BJ)": 527.4, "r²SCAN-D4": 536.7, "ωB97M(2)": 545.8, "CCSD(T)": 546.3}, "agreement": "They agree on its sign, and span 22 kJ/mol, or 4% of ωB97M-V's.", "the_same_in_plane_waves": {"rev-vdW-DF2": 557.1, "r²SCAN+rVV10": 543.6, "optB88-vdW": 549.1, "RPBE": 515.3}, "spin–orbit_shift_within_those_kJ_per_mol (only degenerate radicals' and atoms' first-order lowering)": -1.7, "PBE0-D3(BJ)_entropy_at_298_K_and_1_bar_J_per_mol_K": 148}, "ceiling_on_the_forward_rate_at_300_°C": {"log10_per_s_in_100_Pa_of_N2": {"ωB97M-V": -36.2, "PBE0-D3(BJ)": -34.3, "r²SCAN-D4": -35.1, "ωB97M(2)": -35.9, "CCSD(T)": -35.9}, "in_ωB97M-V": {"at_high_pressure": {"log10_per_s": -32.3, "Arrhenius_energy_kJ_per_mol": 548, "log10_of_the_prefactor_per_s": 17.6}, "log10_of_the_share_of_10_Pa_of_this_reactant_that_this_step_alone_would_split_at_equilibrium": -19.1}}}], "these_channels_together": {"conditions": "10 Pa of the vapour in 100 Pa of N2. In ωB97M-V at 300 °C the fastest is PF3 → PF2 + F, which has only a ceiling. It's for single molecules, with no oligomer counted.", "fastest_of_them_at_300_°C": "the same in every method", "log10_of_the_ceiling_on_the_forward_rate_per_s": {"100 °C": {"ωB97M-V": -62.5, "PBE0-D3(BJ)": -59.5, "r²SCAN-D4": -60.8, "ωB97M(2)": -62.0, "CCSD(T)": -62.1}, "200 °C": {"ωB97M-V": -46.6, "PBE0-D3(BJ)": -44.2, "r²SCAN-D4": -45.2, "ωB97M(2)": -46.1, "CCSD(T)": -46.2}, "300 °C": {"ωB97M-V": -36.2, "PBE0-D3(BJ)": -34.3, "r²SCAN-D4": -35.1, "ωB97M(2)": -35.9, "CCSD(T)": -35.9}, "400 °C": {"ωB97M-V": -29.0, "PBE0-D3(BJ)": -27.4, "r²SCAN-D4": -28.0, "ωB97M(2)": -28.7, "CCSD(T)": -28.7}}, "spread_across_methods_in_powers_of_ten": {"100 °C": 3.0, "200 °C": 2.4, "300 °C": 1.9, "400 °C": 1.6}, "°C_at_which_the_ceiling_on_the_forward_rate_reaches_0.01_per_s": {"ωB97M-V": "over 800", "PBE0-D3(BJ)": "over 800", "r²SCAN-D4": "over 800", "ωB97M(2)": "over 800", "CCSD(T)": "over 800"}, "°C_at_which_PF3 → PF2 + F_alone_would_split_1%_of_10_Pa_of_its_reactant_at_equilibrium": {"ωB97M-V": "over 800", "PBE0-D3(BJ)": "over 800", "r²SCAN-D4": "over 800", "ωB97M(2)": "over 800", "CCSD(T)": "over 800"}}, "species": [{"species": "PF3", "spin_in_ωB97M-V": "singlet", "in_PBE0-D3(BJ)": {"bond_lengths_Å": {"P–F": [1.57]}, "dipole_moment_D": 0.98, "highest_filled_level_eV": -9.26, "orbital_gap_eV": 8.78, "zero_point_energy_kJ_per_mol": 22.5, "entropy_at_298_K_J_per_mol_K": 273, "atoms_Å": "F 0.000 0.000 0.000; P -0.505 -0.450 -1.419; F -0.763 -1.964 -1.078; F -1.989 0.050 -1.281"}}, {"species": "F", "spin_in_ωB97M-V": "doublet"}, {"species": "PF2", "spin_in_ωB97M-V": "doublet", "in_PBE0-D3(BJ)": {"bond_lengths_Å": {"P–F": [1.58]}, "atoms_Å": "F 0.000 0.000 0.000; P 1.576 -0.171 -0.002; F 1.657 -1.637 -0.599"}}], "relaxed_again_in_plane_waves": {"method": "From the same search, relaxed in rev-vdW-DF2 with the spin held, and with vibrations by finite differences. Its entropy is harmonic, at 1 bar, with softer modes raised to 50 cm⁻¹.", "species": [{"species": "PF3", "in_rev-vdW-DF2": {"spin": "singlet", "entropy_at_298_K_J_per_mol_K": 275, "wavenumbers_cm⁻¹_(imaginary_as_negative)": "319 319 447 796 797 830"}}]}, "run_times": ["search over shapes, conformers and spins, with the learned potential OrbMol-v2, 2 runs (3 to 4 atoms): 14 to 15 s each on 4 vCPUs (AMD EPYC, Intel Xeon).", "rev-vdW-DF2 relaxations and vibrations in plane waves, in the DFT code (4 atoms): 166 s on 8 vCPUs (AMD EPYC).", "single points in four functionals in plane waves, in the DFT code, 4 runs (1 to 4 atoms): 44 to 84 s each on 8 vCPUs (AMD EPYC).", "PBE0-D3(BJ) relaxations and vibrations, in the DFT code, 3 runs (1 to 4 atoms): 5 to 31 s each on 4 vCPUs (AMD EPYC).", "single points in four functionals, with PBE0's charges and bond orders, in the DFT code, 3 runs (1 to 4 atoms): 7 to 15 s each on 4 vCPUs (AMD EPYC).", "survey of the ways to fall apart, with the learned potential OrbMol-v2 (4 atoms): 17 s on 4 vCPUs (Intel Xeon).", "CCSD(T) in a triple-zeta basis, and MP2 in a quadruple-zeta one, in the DFT code, 3 runs (1 to 4 atoms): 4 to 12 s each on 4 vCPUs (AMD EPYC)."]}